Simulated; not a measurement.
{"formula": "NiSO4", "space_group": "Pmn2_1", "property": "refractive index and optical absorption", "method": {"name": "r²SCAN+U by independent particles, moved to HSE06's gap, without excitons, local fields, phonons or spin–orbit coupling", "program": "dft", "known_error": "We have no test on magnets, and in our tests on 54 other crystals with direct gaps over 1.2 eV, it missed the refractive index measured below the gap by 3% on average."}, "notes": ["In a magnet one shift for all transitions is crude, and those within an ion's own shell, which colour many such crystals, are missing.", "The onsets share the error of HSE06's gap. In our tests on 44 magnetic insulators of 3d metals, HSE06 missed the measured gap, mostly an edge of absorption, by 0.7 eV on average, and was usually too wide.", "The remaining notes are on the crystal's structure and ground state.", "In our tests on oxides of divalent Mn or Ni, the gap in r²SCAN with a U was mostly too narrow, by up to 1.8 eV.", "r²SCAN+U can choose the wrong magnetic order, or give one to a crystal that really has none."], "structure": {"cell": {"a": 5.761, "b": 4.707, "c": 4.63}, "sites": [["Ni", "2a", 0, 0.0564, 0], ["S", "2a", 0, 0.6605, 0.4206], ["O", "2a", 0, 0.3658, 0.3295], ["O", "2a", 0, 0.6925, 0.734], ["O", "4b", 0.204, 0.8164, 0.2895]], "relaxed_in": "r²SCAN+U (U = 2.4 eV on Ni)", "starting_structure": "a calculated one from the Open Quantum Materials Database"}, "values": {"refractive_index_at_long_wavelengths": 1.75, "electronic_permittivity": 3.07, "refractive_index_at_589_nm": 1.77, "refractive_index_at_589_nm_by_polarisation": {"along a": 1.74, "along b": 1.78, "along c": 1.79}, "birefringence_at_long_wavelengths": 0.052, "birefringence_at_589_nm": 0.056, "abbe_number": 56, "onset_of_direct_absorption_at_1_per_μm_eV": 5.38, "onset_above_band_gap_eV": 0.1, "onset_of_direct_absorption_at_10_per_μm_eV": 5.55, "direct_absorption_at_589_nm_per_μm": 0, "efficiency_of_an_ideal_solar_cell_0.5_μm_thick_by_direct_absorption_percent": 0.0}, "measured": ["Measured on NiSO4 (Cmcm): refractive index 1.695 (powder, at 589 nm, least principal value, grain immersion in white light).", "Measured on NiSO4 (Cmcm): refractive index 1.723 (powder, at 589 nm, greatest principal value, grain immersion in white light)."], "ground_state": {"method": "r²SCAN+U", "program": "dft", "energy_above_hull_meV_per_atom": 49, "magnetic_order": "antiferromagnetic"}, "notes_on_the_results": {"notes": ["Every transition is moved up by 1.29 eV, which makes the least direct gap 5.38 eV, as in HSE06. The band gap in HSE06 is 5.28 eV, and without phonons nothing is absorbed between the two.", "The transition across r²SCAN+U's least direct gap is weak: its Kane energy 2|p|²/m is 0.02 eV, as a mean over polarisations (0.01 along a, 0.06 along b and 0.00 along c). Several states lie at each end, and the Kane energy is summed over those at one end. No transition at that point up to 3.0 eV higher has a mean Kane energy of 1 eV.", "The polarisations' onsets lie close together: their spread, from where one reaches 1 per μm to where all do, is 0.03 eV.", "Up to 12 eV, the mean ε₂, smoothed by 0.1 eV, has peaks of 1.5 at 5.8 eV and 1.3 at 6.8 eV.", "The remaining notes are on the crystal's structure and ground state.", "The crystal lies 49 meV per atom above another structure of this formula, a measured one (COD 2310561) in space group Cmcm."]}, "run_times": {"this_property": ["HSE06 single point with band energies (24 atoms, 24 k-points, bands at 5 k-points, spin-polarised): 41 s on 16 vCPUs (AMD EPYC).", "r²SCAN+U single point with independent-particle optics (24 atoms, 150 k-points, 75-point k-mesh for the optics, 177 bands, k·p interpolation between the k-points, spin-polarised): 63 s on 16 vCPUs (AMD EPYC).", "r²SCAN+U single point with independent-particle optics (24 atoms, 150 k-points, 1 k-point for the optics, 58 empty bands, spin-polarised): 41 s on 16 vCPUs (AMD EPYC).", "Together these used 39 vCPU-minutes."]}}